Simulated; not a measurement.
{"formula": "HfTiCo2Ir2Ga2", "space_group": "P-4m2", "property": "Mössbauer parameters", "of": {"nucleus": "193Ir"}, "method": {"name": "r²SCAN", "program": "dft", "known_error": "These runs use the DFT code's usual PAW data, as the ground state did."}, "notes": ["The hyperfine field rests on the calculated magnetic order, leaves out its orbital and dipolar parts, which can be as large, and isn't given as a value. It has hardly been tested at this nucleus, and may be several times off.", "Spin–orbit coupling is left out, which can move the gradients at and beside Hf and Ir. In our tests it moved some heavy elements' by next to nothing, and Bi's in Bi₂Se₃ by over half.", "The gradients are those of the magnetic state, whose order, uneven filling of the orbitals or slight distortion can give a site a gradient or an asymmetry that the structure's symmetry forbids.", "The remaining notes are on the crystal's structure and ground state.", "r²SCAN can give a metal moments that are too large, or that the real one lacks, and can choose the wrong order."], "structure": {"cell": {"a": 4.302, "c": 6.135}, "sites": [["Hf", "1a", 0, 0, 0], ["Ti", "1c", 0.5, 0.5, 0.5], ["Co", "2g", 0, 0.5, 0.2608], ["Ir", "2g", 0, 0.5, 0.7399], ["Ga", "1b", 0.5, 0.5, 0], ["Ga", "1d", 0, 0, 0.5]], "relaxed_in": "r²SCAN", "starting_structure": "a calculated one from the Open Quantum Materials Database"}, "values": {"sites": {"Ir": {"isomer_shift_mm_per_s": 0.81, "quadrupole_splitting_mm_per_s": 0.13, "Vzz_1e21_V_per_m2": 0.82, "asymmetry": 0.4, "Vzz_axis": "at right angles to c", "contact_hyperfine_field_T": null}}}, "ground_state": {"method": "r²SCAN", "program": "dft", "energy_above_hull_meV_per_atom": 0, "magnetic_order": "antiferromagnetic"}, "notes_on_the_results": {"notes": ["The parameters are for atoms at rest. Velocities are for the γ ray of 73 keV. The splitting has the sign of eQVzz, for the ground level's tabulated quadrupole moment Q of +751 mb (Stone, IAEA, INDC(NDS)-0833, 2021).", "At Ir, a coarser mesh of k-points changes the quadrupole splitting by 0.02 mm/s.", "At Ir the calculation gives a contact hyperfine field of size 20.1 T.", "By Löwdin's projections in the DFT code, Ir's d orbitals hold 8.06 electrons, and dxy + dx²−y² − (dxz + dyz)/2 − dz² is +0.01, with z along the axis of Vzz. These counts move charge from anions to cations, so they compare only between sites with like neighbours, and to about 0.03 electron. A positive imbalance makes Vzz more positive, but uneven p orbitals, which aren't counted, often outweigh it.", "The isomer shift is against Ir metal, from the density at the nucleus by a straight line that is fitted to the measured shifts of 7 sites. So few sites make the known error itself unsure, and five of them are complex ions, which we calculated in salts of our own choice."]}, "run_times": {"this_property": ["r²SCAN single point with electric field gradients (8 atoms, 3,528 k-points, spin-polarised): 2.4 min on 16 vCPUs (Intel Xeon).", "r²SCAN single point with electric field gradients on a coarser k-mesh as a check (8 atoms, 1,694 k-points, spin-polarised): 6.3 min on 4 vCPUs (Intel Xeon).", "r²SCAN single point (8 atoms, 768 k-points, spin-polarised): 63 s on 16 vCPUs (AMD EPYC).", "Together these used 81 vCPU-minutes."]}}